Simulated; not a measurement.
{"formula": "RbTlSe", "space_group": "P2_1/m", "property": "orbital make-up of the electronic states", "method": {"name": "r²SCAN+rVV10, with Löwdin's projections of the states", "program": "our DFT code", "known_error": "In our tests on 61 crystals, our DFT code and VASP agreed within 0.05 eV on a centre and 1 point on a share nine times in ten, but another choice of orbitals often changes a share by 10 to 60% of itself, and typically moves a centre by 0.1 eV, or by 0.3 for an early metal's d and 0.7 for a metal's p."}, "notes": ["Our DFT code projects the states on free atoms' orbitals, made orthogonal by Löwdin's method, and our own script averages over energy, so counts and shares are approximate.", "A shell's centre is the mean energy of the middle 80% of its filled states, over all its element's atoms, and its marks are the means around their 10% and 90% points. Its count includes its share of the bonds, so a formally empty shell has one too.", "Energies are from the valence-band top, and states are counted down to −17 eV. A shell may have gaps between its marks, so its centre is a mean and needn't be a level. Weight in a distant band can pull a mark far out, and the centre too.", "The shares of the highest filled and the lowest empty state are means over any states that are degenerate with them. Those within 0.3 eV can differ, since a flatter band nearby can outweigh that state.", "The rest of the states lies in shells that aren't named, such as most elements' outer s, or in no orbital, as between the atoms. Most metals' empty p shells aren't projected on, so their neighbours' counts and shares take in part of that weight.", "These states are calculated without spin–orbit coupling, which would split Rb 4p, Se 4p and Tl 6p.", "The remaining notes are on the crystal's structure and ground state.", "The gap in r²SCAN+rVV10 is typically 20 to 30% too narrow, by our tests.", "With spin–orbit coupling a gap in r²SCAN+rVV10 is usually too narrow, so it needn't be nearer the real one than the gap without."], "structure": {"cell": {"a": 6.682, "b": 4.588, "c": 7.858, "beta": 114.27}, "sites": [["Rb", "2e", 0.2047, 0.25, 0.3883], ["Tl", "2e", 0.2352, 0.25, 0.9262], ["Se", "2e", 0.6426, 0.25, 0.2641]], "relaxed_in": "r²SCAN+rVV10", "starting_structure": "a calculated one from the Open Quantum Materials Database"}, "values": {"filled_shells": {"Rb 4p": {"electrons_per_atom": 6.0, "centre_eV": -11.33, "lower_mark_eV": -11.6, "upper_mark_eV": -10.9}, "Tl 6s": {"electrons_per_atom": 1.8, "centre_eV": -4.96, "lower_mark_eV": -6.0, "upper_mark_eV": -0.8}, "Tl 6p": {"electrons_per_atom": 1.3, "centre_eV": null, "lower_mark_eV": null, "upper_mark_eV": -0.7}, "Se 4p": {"electrons_per_atom": 4.9, "centre_eV": -1.49, "lower_mark_eV": -3.8, "upper_mark_eV": -0.5}}, "shares_within_0.3_eV_of_the_valence_band_top_percent": {"Se 4p": 73, "Tl 6s": 17, "Tl 6p": 6, "the rest": 4}, "shares_within_0.3_eV_of_the_conduction_band_bottom_percent": {"Tl 6p": 63, "Tl 6s": 6, "Se 4p": 5, "the rest": 26}, "shares_of_the_highest_filled_state_percent": {"Se 4p": 75, "Tl 6s": 18, "Tl 6p": 4, "the rest": 3}, "shares_of_the_lowest_empty_state_percent": {"Tl 6p": 73, "Tl 6s": 10, "the rest": 17}}, "ground_state": {"method": "r²SCAN+rVV10", "program": "our DFT code", "energy_above_hull_meV_per_atom": 13, "magnetic_order": "none"}, "notes_on_the_results": {"notes": ["Part of Tl 6p lies far down, among the s bands, which pull its lower mark down to −11.9 eV, and can pull its centre too, which comes out at −2.85 eV, so neither is given as a value.", "The highest energy at which Rb 4p holds most of the states is −11.14 eV, with no empty range between that and the next filled states.", "The remaining notes are on the crystal's structure and ground state.", "The crystal lies 13 meV per atom above another structure of this formula, one built by analogy in space group Pnma."]}, "run_times": {"this_property": ["Our DFT code, r²SCAN+rVV10 single point with density of states (6 atoms, 96 k-points, 864-point k-mesh for the density of states): 26 s on 16 vCPUs (Intel Xeon)."]}}